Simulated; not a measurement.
{"material": "amorphous B₅₇N₁₉H₁₄Si₁₀ at 2.378 g/cm³", "family": "covalent amorphous films", "design": {"base": "B", "second": "Si", "second_percent": 10, "third": "H", "third_percent": 14, "fourth": "N", "fourth_percent": 19, "packing": 91}, "nominal_atomic_percent": {"B": 57.0, "H": 14.0, "N": 19.0, "Si": 10.0}, "method": "One cell of this glass, which learned potentials quenched from the melt and DFT then relaxed. One cell's values scatter about the glass's. Springs hindered gas molecules from forming while it was hot, and where there is Si they also hinder any O from bonding to C or H. The density is an input. So fast a quench leaves far more dangling bonds than a real film has, and the composition may really crystallise or unmix. VASP then calculated the cells in r²SCAN+rVV10 at one k-point, without spin. A cell counts as relaxed if no force is over 0.15 eV/Å. A learned potential proposes how the ions follow a strain or a field, and directions in which it slides are pinned. That can leave one cell's modulus a fifth too high. The moduli are Voigt's averages, an upper bound. Neighbours are counted within 0.4 Å of the sum of their covalent radii but not across four-membered rings, and their means are over the atoms other than hydrogen. The mean bond length averages each kind of bond's median, and leaves out bonds to hydrogen. The formation energy is from the elements' crystals and molecules, whose runs had their own cutoff and k-meshes, with no correction. The electrons' responses are plain r²SCAN's. The spectrum is of independent electrons on a finer mesh, with the empty bands raised by HSE06's shift. The index is at 633 nm, from ε∞ in a finite field, with that spectrum's dispersion. A defect's absorption can pull a cell's index below √ε∞.", "check_against_measurements": {"summary": "Against measurements on deposited films, at their measured densities, this method's mean error, and its root-mean-square error in a change, were: Young's modulus 15% high and 31% (9 cases, and 4 with no value); index 31% high and 76% (10 cases, and 7 with no value); dielectric constant κ 4% low and 23% (13 cases, and 1 with no value). Over amorphous materials of all sorts, they were 1% high and 2% for 50 bond lengths, and 1% high and 13% for 53 coordination numbers. The index did no better than predicting no change. No formation energy or thermal conductivity was compared.", "properties": {"Young's modulus": {"bar": "missed, with an error in a change of 31%, against a bar of 22% and 143% for predicting no change", "least_change_taken_as_resolved": "37%"}, "dielectric constant κ": {"bar": "missed, with an error in a change of 23%, against a bar of 15% and 40% for predicting no change", "least_change_taken_as_resolved": "27%"}, "mean bond length": {"bar": "missed, with an error in a change of 2.7% among films, against a bar of 2% and 22% for predicting no change", "least_change_taken_as_resolved": "4%"}, "mean coordination number": {"bar": "missed, with an error in a change of 13% (15% among films), against a bar of 10% and 69% for predicting no change", "least_change_taken_as_resolved": "17%"}}, "failed": {"refractive index": "an error in a change of 76%, against a bar of 3.5% and 18% for predicting no change"}}, "atoms_in_the_cell": {"B": 62, "H": 15, "N": 21, "Si": 11}, "density_g_per_cm3": 2.378, "youngs_modulus_gpa": 247.077, "mean_coordination": 4.638, "mean_bond_length_angstrom": 1.747, "formation_energy_ev_per_atom": -0.201, "pressure_gpa": 2.313, "bulk_modulus_gpa": 144.424, "shear_modulus_gpa": 101.689, "failures": [], "structure_from_the_learned_potential": {"cubic_cell_side_angstrom": 9.654, "positions_angstrom": {"B": [[2.929, 3.417, 3.735], [2.337, 4.908, 3.228], [3.131, 9.381, 6.668], [1.62, 2.555, 1.353], [4.25, 4.858, 3.892], [3.673, 7.931, 5.82], [4.325, 3.412, 4.88], [9.198, 9.389, 6.466], [0.609, 5.039, 3.372], [7.732, 1.256, 8.451], [2.57, 2.009, 2.663], [7.579, 8.462, 6.836], [2.799, 3.665, 2.022], [6.658, 0.34, 1.448], [6.544, 7.342, 1.988], [3.974, 5.366, 5.533], [1.066, 2.876, 9.388], [4.718, 9.361, 5.635], [4.903, 0.241, 3.781], [7.853, 8.08, 0.36], [1.106, 1.39, 8.492], [8.433, 5.134, 8.427], [0.498, 0.44, 3.843], [2.132, 5.553, 5.477], [6.809, 3.663, 7.347], [1.472, 4.162, 4.58], [3.047, 5.015, 6.936], [2.499, 1.767, 9.604], [3.139, 6.095, 4.195], [6.308, 9.581, 6.225], [7.37, 3.606, 4.504], [8.925, 0.805, 4.929], [2.413, 6.646, 7.379], [0.8, 1.501, 2.513], [3.502, 3.31, 6.594], [6.506, 2.96, 2.905], [7.783, 9.197, 5.285], [1.853, 4.0, 6.285], [4.118, 6.455, 6.829], [4.312, 7.257, 0.621], [0.314, 3.504, 5.799], [9.281, 1.13, 7.656], [2.318, 8.376, 3.403], [8.999, 5.087, 1.163], [6.393, 1.473, 7.185], [0.103, 1.716, 6.133], [0.093, 6.056, 6.692], [8.57, 2.508, 5.174], [7.697, 1.689, 0.48], [3.62, 0.686, 2.676], [9.263, 1.912, 9.243], [8.712, 4.895, 6.049], [8.243, 5.717, 3.438], [7.078, 1.132, 5.064], [0.645, 6.853, 2.247], [6.757, 9.54, 7.906], [6.305, 1.201, 3.422], [7.414, 1.691, 2.172], [6.903, 2.679, 5.882], [4.783, 8.148, 4.365], [5.872, 2.696, 4.479], [8.493, 9.305, 8.104]], "H": [[1.596, 3.861, 1.559], [7.469, 7.086, 9.48], [1.287, 3.961, 8.959], [5.684, 7.386, 4.428], [5.932, 9.13, 8.64], [7.771, 8.423, 4.383], [4.99, 6.616, 7.622], [0.144, 7.061, 4.298], [6.983, 5.586, 5.08], [3.6, 4.007, 1.223], [2.375, 7.531, 1.451], [7.433, 7.29, 6.874], [2.93, 9.313, 2.648], [3.585, 6.398, 0.224], [5.019, 8.756, 3.199]], "N": [[5.937, 3.664, 8.505], [9.596, 6.458, 3.51], [1.974, 7.448, 8.544], [1.738, 7.73, 2.211], [5.263, 6.826, 1.571], [1.822, 0.384, 9.447], [7.887, 4.558, 7.255], [7.173, 8.58, 1.484], [7.793, 5.038, 4.773], [8.126, 4.697, 0.113], [9.126, 8.653, 9.44], [9.083, 4.463, 2.534], [3.351, 7.583, 4.248], [4.126, 8.617, 0.201], [3.966, 1.718, 9.395], [1.358, 6.712, 6.205], [7.093, 6.283, 2.786], [6.055, 3.859, 1.822], [9.434, 6.103, 8.082], [1.297, 8.99, 4.246], [0.177, 6.271, 1.026]], "Si": [[0.306, 0.416, 0.772], [2.103, 1.65, 6.523], [8.866, 2.725, 3.05], [5.583, 5.371, 2.487], [1.332, 8.585, 5.936], [6.83, 3.539, 0.32], [4.755, 2.44, 7.993], [3.473, 1.56, 4.619], [4.668, 0.511, 0.886], [0.458, 7.131, 9.208], [2.919, 8.889, 8.639]]}}, "structure_relaxed_by_dft": {"cubic_cell_side_angstrom": 9.654, "positions_angstrom": {"B": [[2.953, 3.424, 3.724], [2.346, 4.89, 3.245], [3.134, 9.363, 6.679], [1.583, 2.534, 1.379], [4.343, 4.903, 3.929], [3.659, 7.893, 5.793], [4.395, 3.42, 4.849], [9.193, 9.392, 6.465], [0.599, 5.003, 3.41], [7.687, 1.193, 8.508], [2.561, 2.024, 2.671], [7.61, 8.46, 6.8], [2.714, 3.708, 2.002], [6.718, 0.323, 1.364], [6.547, 7.354, 1.948], [3.99, 5.317, 5.537], [1.104, 2.88, 9.368], [4.706, 9.324, 5.663], [4.885, 0.247, 3.83], [7.912, 8.033, 0.369], [1.135, 1.41, 8.421], [8.409, 5.215, 8.457], [0.456, 0.432, 3.814], [2.136, 5.524, 5.489], [6.743, 3.814, 7.333], [1.466, 4.147, 4.607], [3.094, 4.989, 6.944], [2.513, 1.763, 9.563], [3.139, 6.056, 4.197], [6.286, 9.527, 6.256], [7.467, 3.613, 4.627], [8.886, 0.818, 4.911], [2.416, 6.693, 7.377], [0.751, 1.441, 2.468], [3.542, 3.306, 6.648], [6.505, 2.945, 2.906], [7.744, 9.228, 5.241], [1.851, 4.031, 6.321], [4.122, 6.451, 6.847], [4.314, 7.243, 0.604], [0.58, 3.148, 5.823], [9.226, 1.105, 7.701], [2.294, 8.366, 3.409], [9.027, 5.067, 1.17], [6.407, 1.409, 7.142], [0.076, 1.591, 6.189], [0.099, 6.113, 6.715], [8.698, 2.561, 5.176], [7.671, 1.651, 0.502], [3.642, 0.709, 2.636], [9.271, 1.93, 9.211], [8.42, 5.298, 6.097], [8.246, 5.751, 3.413], [6.991, 1.178, 5.247], [0.689, 6.823, 2.256], [6.744, 9.49, 7.919], [6.259, 1.202, 3.476], [7.363, 1.646, 2.229], [6.938, 2.745, 5.995], [4.767, 8.151, 4.352], [5.983, 2.704, 4.52], [8.474, 9.254, 8.108]], "H": [[1.469, 3.81, 1.54], [7.542, 7.021, 9.516], [1.338, 3.983, 8.986], [5.685, 7.406, 4.351], [5.944, 9.057, 8.666], [7.671, 8.469, 4.321], [4.995, 6.628, 7.648], [0.17, 7.042, 4.309], [6.802, 5.564, 4.903], [3.491, 4.042, 1.162], [2.396, 7.565, 1.439], [7.464, 7.282, 6.793], [2.935, 9.338, 2.617], [3.602, 6.385, 0.18], [4.991, 8.783, 3.2]], "N": [[5.942, 3.674, 8.53], [9.622, 6.444, 3.517], [2.001, 7.455, 8.557], [1.737, 7.757, 2.188], [5.254, 6.821, 1.562], [1.831, 0.395, 9.421], [7.731, 4.822, 7.257], [7.203, 8.566, 1.453], [7.725, 5.122, 4.767], [8.148, 4.692, 0.115], [9.154, 8.619, 9.435], [9.081, 4.444, 2.555], [3.327, 7.565, 4.253], [4.122, 8.608, 0.212], [3.983, 1.689, 9.369], [1.364, 6.722, 6.214], [7.118, 6.296, 2.728], [6.054, 3.86, 1.835], [9.482, 6.102, 8.111], [1.296, 9.006, 4.235], [0.225, 6.23, 1.042]], "Si": [[0.296, 0.401, 0.716], [2.172, 1.679, 6.521], [8.849, 2.698, 3.059], [5.606, 5.391, 2.487], [1.334, 8.597, 5.928], [6.859, 3.528, 0.332], [4.808, 2.423, 7.993], [3.469, 1.588, 4.54], [4.687, 0.501, 0.885], [0.506, 7.112, 9.24], [2.951, 8.897, 8.638]]}}, "run_times": ["melt and quenches on learned NEPs in LAMMPS, and an anneal on PET-MAD-S 1.6, 6 runs (109 to 111 atoms): 4,465 to 6,842 s each on 4 vCPUs (AMD EPYC, Intel Xeon).", "r²SCAN+rVV10 relaxation in VASP, 6 runs (109 to 111 atoms): 336 to 1,196 s each on 16 vCPUs (AMD EPYC).", "r²SCAN response to a field in VASP, 4 runs (109 to 111 atoms): 1,024 to 1,677 s each on 16 vCPUs (AMD EPYC).", "r²SCAN+rVV10 force constants in VASP, 3 runs (109 to 111 atoms): 545 to 645 s each on 16 vCPUs (AMD EPYC).", "r²SCAN+rVV10 elastic constants in VASP, 6 runs (109 to 111 atoms): 457 to 1,169 s each on 16 vCPUs (AMD EPYC, Intel Xeon).", "HSE06 levels in VASP, 4 runs (109 to 111 atoms): 38 to 65 s each on 16 vCPUs (AMD EPYC, Intel Xeon).", "r²SCAN optical spectrum in VASP, 4 runs (109 to 111 atoms): 155 to 339 s each on 16 vCPUs (AMD EPYC, Intel Xeon).", "r²SCAN+rVV10 force constants in VASP, with no result: 330 s on 16 vCPUs (AMD EPYC)."]}